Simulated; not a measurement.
{"formula": "Y3Fe5O12", "space_group": "Ia-3d", "property": "a calculation that gave no result", "of": "the electronic and static permittivities, Born charges and optical vibrations at Γ", "method": {"name": "the dielectric response, starting from the crystal as relaxed in PBE0", "program": "our DFT code", "in_general": "Perturbation theory gives the electronic permittivity and, except in most magnets, the Born charges. Where it can't take the ground state's functional, another stands in. Harmonic vibrations give the ions' part. Against measurements, r²SCAN's electronic permittivity was typically 5% off (HSE06's 2%), at worst 31% high or 66% low, and the top frequency 3%. Across 120 crystals, r²SCAN's static permittivity was typically 4% off below 20, and 21% above. Our DFT code gives the electrons' response and force constants. A repeat uses VASP. Our own scripts take slopes where runs give only forces or Berry phases, impose symmetry and sum rules, find the modes, and apply Gonze and Lee's formulas."}, "notes": ["Its times may leave out other runs that it had begun."], "structure": {"cell": {"a": 12.367}, "sites": [["Y", "24c", 0.125, 0, 0.25], ["Fe", "16a", 0, 0, 0], ["Fe", "24d", 0.375, 0, 0.25], ["O", "96h", 0.0268, 0.0563, 0.6508]], "relaxed_in": "PBE0", "starting_structure": "a measured one from the Crystallography Open Database"}, "notes_on_the_results": {"notes": ["It was stopped before it finished."]}, "run_times": {"this_calculation": ["Our DFT code, PBE0 DFPT Γ-point phonons with their ground state, unfinished (80 atoms, 2×2×2 k-mesh, spin-polarised): 10 h on 32 vCPUs (Intel Xeon)."]}}